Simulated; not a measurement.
{"material": "amorphous B₀.₇Al₀.₃O₁.₅ on monolayer WS₂", "family": "amorphous insulators on monolayer channels", "design": {"channel": "WS2", "host": "B", "guest": "Al", "share": 0.3, "nitrogen": 0}, "what": "one cell of amorphous B₀.₇Al₀.₃O₁.₅", "formula": "Al15B35O75", "method": "Quenched from the melt with the learned potential PET-MAD, which also gave the vibrations, and relaxed with its cell in r²SCAN (our DFT code). The gap with vibrations is from one snapshot, so its difference from the gap at rest is noisy. A gap is at Γ. It passes over one filled level for every 20 anions, and up to as many empty ones that are spread over fewer than ten atoms. The optical permittivity is from r²SCAN in VASP.", "check_against_measurements": {"summary": "This method failed its check, against 20 barriers for holes by photoemission on MoS₂ and WS₂ of one or more layers. A change of insulator was 1.31 eV off (root mean square), where 0.5 was allowed and predicting no change gives 1.28. The values were 1.0 eV off, and the worst, one each of TiO₂ and ZnO, 2.5 eV. Three changes of channel on silica were 0.95 eV off, against 0.57. Six conduction edges by internal photoemission were from 0.4 eV too low to 1.4 eV too high. These figures are from before hydrogen was tethered to the anions in the melt. The channel's gap, which the barrier for electrons subtracts, is unchecked, as are the density, the permittivity and the bonds.", "properties": {}}, "caveats": ["By our own rule, a cell is partly crystallised if its cations' strongest Bragg peak is over half a perfect crystal's. Glassy ones have 0.15 to 0.4 of it, and some lie between.", "The hybrid's gaps of these glasses can miss those of real films by about 2 eV either way. Silica's is 9.9 eV against a measured 8.9 (Afanas'ev and Stesmans, 2000)."], "quench_ps": 13.8, "partly_crystallised": false, "density_g_cm3": 1.941, "optical_permittivity_zz": 2.104, "gap_ev": {"r2scan": 5.524, "hse06": 6.643, "dielectric_dependent_pbe0": 9.687, "dielectric_dependent_pbe0_with_vibrations": 9.49}, "cations": {"Al": {"anions_around": 4.4, "median_bond_angstrom": 1.796}, "B": {"anions_around": 3.0, "median_bond_angstrom": 1.365}}, "largest_force_left_ev_angstrom": 0.097, "structure_from_learned_potential": {"lattice_angstrom": [[11.987, 0.0, 0.0], [0.0, 11.987, 0.0], [0.0, 0.0, 11.987]], "sites_fractional": [["O", 0.1883, 0.1697, 0.9675], ["O", 0.0793, 0.313, 0.394], ["O", 0.9663, 0.1362, 0.2396], ["O", 0.3369, 0.562, 0.8184], ["B", 0.4782, 0.2653, 0.6754], ["B", 0.708, 0.0815, 0.6897], ["Al", 0.9626, 0.253, 0.3236], ["B", 0.65, 0.4613, 0.122], ["O", 0.6688, 0.455, 0.0127], ["O", 0.4612, 0.1023, 0.3772], ["B", 0.2903, 0.8634, 0.3747], ["B", 0.589, 0.7025, 0.659], ["B", 0.7994, 0.2977, 0.4702], ["O", 0.0472, 0.8154, 0.7351], ["O", 0.9736, 0.5531, 0.9599], ["O", 0.7892, 0.0957, 0.7659], ["O", 0.6006, 0.7313, 0.141], ["Al", 0.4929, 0.6411, 0.1665], ["B", 0.0305, 0.6285, 0.0241], ["Al", 0.8119, 0.0638, 0.4657], ["O", 0.0864, 0.9276, 0.8962], ["B", 0.964, 0.4429, 0.9955], ["B", 0.8414, 0.4081, 0.1798], ["Al", 0.476, 0.9826, 0.4547], ["O", 0.2088, 0.791, 0.4042], ["Al", 0.7475, 0.6969, 0.5505], ["B", 0.4844, 0.1612, 0.025], ["B", 0.1164, 0.7549, 0.3493], ["O", 0.5385, 0.5844, 0.9429], ["O", 0.4349, 0.9184, 0.1286], ["O", 0.1972, 0.2291, 0.5872], ["O", 0.1517, 0.2451, 0.1809], ["O", 0.4819, 0.0016, 0.5949], ["B", 0.5588, 0.2209, 0.2008], ["O", 0.3853, 0.8595, 0.4458], ["B", 0.4198, 0.2025, 0.3578], ["O", 0.9036, 0.7644, 0.5613], ["O", 0.912, 0.9601, 0.4944], ["Al", 0.4461, 0.6523, 0.8514], ["B", 0.6126, 0.5046, 0.925], ["O", 0.9967, 0.1468, 0.0463], ["O", 0.4872, 0.2748, 0.2809], ["O", 0.2543, 0.823, 0.0552], ["B", 0.8703, 0.4984, 0.4938], ["B", 0.0241, 0.9024, 0.8066], ["B", 0.2742, 0.528, 0.535], ["B", 0.6225, 0.3261, 0.5604], ["O", 0.3215, 0.2473, 0.384], ["B", 0.6981, 0.8833, 0.3726], ["O", 0.2949, 0.0912, 0.1037], ["O", 0.2558, 0.5358, 0.6428], ["O", 0.515, 0.2871, 0.5662], ["O", 0.1822, 0.6731, 0.7663], ["O", 0.1448, 0.2742, 0.7843], ["O", 0.6982, 0.7124, 0.6861], ["O", 0.3671, 0.67, 0.1087], ["O", 0.5402, 0.0631, 0.0353], ["O", 0.1298, 0.9668, 0.121], ["B", 0.2952, 0.1465, 0.0011], ["O", 0.1167, 0.7262, 0.2391], ["B", 0.2602, 0.591, 0.745], ["B", 0.8993, 0.0701, 0.789], ["B", 0.5019, 0.0806, 0.6705], ["O", 0.5998, 0.0889, 0.7294], ["O", 0.2127, 0.4442, 0.48], ["O", 0.0903, 0.6919, 0.5916], ["O", 0.093, 0.5772, 0.1085], ["Al", 0.2858, 0.9415, 0.1457], ["O", 0.7267, 0.4316, 0.199], ["O", 0.1313, 0.5373, 0.2936], ["O", 0.8579, 0.2027, 0.4281], ["O", 0.8283, 0.0647, 0.1166], ["O", 0.4631, 0.6595, 0.3265], ["O", 0.028, 0.7392, 0.0113], ["B", 0.8658, 0.8613, 0.5066], ["O", 0.8989, 0.3698, 0.2694], ["O", 0.3774, 0.4814, 0.3153], ["O", 0.4992, 0.6921, 0.7217], ["B", 0.3409, 0.7475, 0.0279], ["Al", 0.0544, 0.2267, 0.9049], ["O", 0.3946, 0.1786, 0.9561], ["O", 0.9309, 0.9612, 0.7747], ["Al", 0.2116, 0.2961, 0.4595], ["O", 0.3148, 0.3671, 0.1319], ["O", 0.5783, 0.8852, 0.3987], ["O", 0.8631, 0.3822, 0.5037], ["O", 0.5402, 0.4929, 0.1639], ["B", 0.1063, 0.7272, 0.7017], ["B", 0.605, 0.3992, 0.7437], ["Al", 0.7217, 0.0407, 0.2066], ["O", 0.8859, 0.424, 0.0794], ["B", 0.0092, 0.7263, 0.522], ["Al", 0.1117, 0.856, 0.019], ["Al", 0.1298, 0.1117, 0.1012], ["Al", 0.433, 0.4001, 0.2127], ["O", 0.4248, 0.1668, 0.6915], ["O", 0.6423, 0.1588, 0.228], ["O", 0.2875, 0.9356, 0.2917], ["B", 0.9257, 0.1177, 0.1321], ["Al", 0.4981, 0.7598, 0.4343], ["O", 0.645, 0.4677, 0.8213], ["O", 0.0209, 0.744, 0.41], ["B", 0.526, 0.9681, 0.0982], ["O", 0.7406, 0.9978, 0.3497], ["O", 0.6862, 0.2924, 0.4722], ["O", 0.9766, 0.5338, 0.4757], ["O", 0.5085, 0.3374, 0.7584], ["O", 0.3492, 0.5944, 0.4757], ["Al", 0.0804, 0.466, 0.4039], ["B", 0.1714, 0.2506, 0.6875], ["O", 0.5185, 0.2488, 0.095], ["O", 0.0205, 0.3595, 0.949], ["O", 0.7829, 0.567, 0.5006], ["B", 0.3929, 0.5745, 0.3716], ["O", 0.5812, 0.6991, 0.5358], ["O", 0.6323, 0.9304, 0.146], ["B", 0.2297, 0.3103, 0.1567], ["B", 0.6494, 0.8175, 0.1882], ["B", 0.1136, 0.6136, 0.2127], ["O", 0.7248, 0.0751, 0.5775], ["O", 0.9688, 0.1514, 0.8187], ["O", 0.7575, 0.8334, 0.47], ["O", 0.391, 0.7599, 0.9298], ["O", 0.6658, 0.3866, 0.6462], ["O", 0.7171, 0.8119, 0.2783]]}, "structure_after_r2scan": {"lattice_angstrom": [[11.916, 0.016, 0.024], [0.016, 11.817, 0.054], [0.024, 0.054, 12.05]], "sites_fractional": [["O", 0.1745, 0.1819, 0.991], ["O", 0.0707, 0.2988, 0.4012], ["O", 0.9712, 0.1136, 0.226], ["O", 0.3769, 0.5793, 0.7853], ["B", 0.4896, 0.2621, 0.679], ["B", 0.72, 0.0811, 0.6805], ["Al", 0.9759, 0.2448, 0.2961], ["B", 0.6267, 0.4327, 0.1055], ["O", 0.6446, 0.435, 0.9938], ["O", 0.4512, 0.0992, 0.3882], ["B", 0.3003, 0.8468, 0.3715], ["B", 0.6215, 0.734, 0.6818], ["B", 0.8057, 0.3046, 0.449], ["O", 0.0837, 0.8326, 0.7143], ["O", 0.9702, 0.5625, 0.9511], ["O", 0.8059, 0.0991, 0.7513], ["O", 0.6004, 0.7223, 0.1363], ["Al", 0.5034, 0.625, 0.0964], ["B", 0.0357, 0.6284, 0.0159], ["Al", 0.8134, 0.0693, 0.4527], ["O", 0.0956, 0.9229, 0.8915], ["B", 0.9435, 0.4542, 0.9912], ["B", 0.8232, 0.3969, 0.1614], ["Al", 0.474, 0.9808, 0.4659], ["O", 0.2534, 0.741, 0.3594], ["Al", 0.7591, 0.7047, 0.5541], ["B", 0.4727, 0.1589, 0.0369], ["B", 0.1428, 0.7242, 0.34], ["O", 0.5378, 0.5988, 0.9509], ["O", 0.4209, 0.9252, 0.143], ["O", 0.1791, 0.2377, 0.6141], ["O", 0.1098, 0.2652, 0.1948], ["O", 0.4814, 0.9932, 0.6058], ["B", 0.5395, 0.2198, 0.2131], ["O", 0.3855, 0.8546, 0.452], ["B", 0.4064, 0.2001, 0.3705], ["O", 0.931, 0.777, 0.5477], ["O", 0.9213, 0.9711, 0.4762], ["Al", 0.4553, 0.6835, 0.8485], ["B", 0.6023, 0.5084, 0.9166], ["O", 0.9801, 0.1438, 0.0377], ["O", 0.4661, 0.2745, 0.2899], ["O", 0.2483, 0.8231, 0.072], ["B", 0.8781, 0.5115, 0.4671], ["B", 0.0456, 0.9081, 0.7934], ["B", 0.2669, 0.5117, 0.5472], ["B", 0.63, 0.3313, 0.5578], ["O", 0.3099, 0.2415, 0.4089], ["B", 0.698, 0.8805, 0.3755], ["O", 0.2761, 0.106, 0.1334], ["O", 0.245, 0.5089, 0.6565], ["O", 0.5281, 0.2784, 0.5703], ["O", 0.2096, 0.6806, 0.7535], ["O", 0.1512, 0.2987, 0.8113], ["O", 0.7346, 0.7311, 0.6937], ["O", 0.3657, 0.6639, 0.108], ["O", 0.5343, 0.0613, 0.0432], ["O", 0.1202, 0.9711, 0.1217], ["B", 0.2792, 0.1575, 0.0285], ["O", 0.1092, 0.654, 0.2587], ["B", 0.2798, 0.5896, 0.7331], ["B", 0.9162, 0.0749, 0.776], ["B", 0.5105, 0.0741, 0.6766], ["O", 0.6136, 0.0817, 0.7266], ["O", 0.1986, 0.4405, 0.4822], ["O", 0.1135, 0.6949, 0.5807], ["O", 0.1096, 0.561, 0.0837], ["Al", 0.2719, 0.9498, 0.1618], ["O", 0.7046, 0.3958, 0.1781], ["O", 0.133, 0.4577, 0.2501], ["O", 0.8585, 0.2064, 0.4075], ["O", 0.8072, 0.074, 0.1157], ["O", 0.4798, 0.648, 0.3703], ["O", 0.0332, 0.7403, 0.0223], ["B", 0.8813, 0.8691, 0.494], ["O", 0.8887, 0.3467, 0.2377], ["O", 0.3697, 0.4879, 0.3256], ["O", 0.5414, 0.7505, 0.7564], ["B", 0.3341, 0.7504, 0.0379], ["Al", 0.0469, 0.2318, 0.9153], ["O", 0.3788, 0.1732, 0.9742], ["O", 0.9516, 0.9657, 0.7587], ["Al", 0.1959, 0.2859, 0.4794], ["O", 0.2836, 0.3626, 0.1542], ["O", 0.582, 0.8861, 0.4154], ["O", 0.872, 0.3932, 0.4701], ["O", 0.5225, 0.4773, 0.1464], ["B", 0.1343, 0.7354, 0.6874], ["B", 0.6026, 0.4143, 0.7345], ["Al", 0.7049, 0.0417, 0.2082], ["O", 0.8615, 0.4579, 0.0739], ["B", 0.0377, 0.7456, 0.5119], ["Al", 0.1116, 0.8627, 0.0203], ["Al", 0.1079, 0.1229, 0.1221], ["Al", 0.407, 0.4027, 0.2193], ["O", 0.4366, 0.1636, 0.702], ["O", 0.6209, 0.1537, 0.2425], ["O", 0.2704, 0.9338, 0.3079], ["B", 0.9121, 0.1108, 0.123], ["Al", 0.5077, 0.7575, 0.4574], ["O", 0.6276, 0.497, 0.8074], ["O", 0.0616, 0.7725, 0.4044], ["B", 0.5153, 0.9672, 0.1086], ["O", 0.7404, 0.9934, 0.3443], ["O", 0.6929, 0.3017, 0.4681], ["O", 0.9814, 0.5481, 0.4315], ["O", 0.5157, 0.3414, 0.7569], ["O", 0.3518, 0.5734, 0.5022], ["Al", 0.0793, 0.45, 0.3929], ["B", 0.1642, 0.2669, 0.7146], ["O", 0.5043, 0.2473, 0.106], ["O", 0.9881, 0.3592, 0.9551], ["O", 0.7934, 0.5787, 0.4955], ["B", 0.4004, 0.5698, 0.3949], ["O", 0.5964, 0.7138, 0.5649], ["O", 0.6202, 0.9241, 0.1547], ["B", 0.1792, 0.3552, 0.1928], ["B", 0.6398, 0.8078, 0.1936], ["B", 0.1221, 0.5644, 0.1925], ["O", 0.7306, 0.0774, 0.5682], ["O", 0.9856, 0.1565, 0.8096], ["O", 0.7708, 0.8342, 0.4674], ["O", 0.3841, 0.7694, 0.939], ["O", 0.6656, 0.4039, 0.6388], ["O", 0.7031, 0.8005, 0.2861]]}, "run_times": ["r²SCAN and HSE06 on the channel in our DFT code, 2 runs (3 to 12 atoms): 22 to 28 s each on 16 vCPUs (AMD EPYC, Intel Xeon).", "melt, quench and vibrations of the glass with PET-MAD, 6 runs (125 atoms): 2,327 to 3,425 s each on 4 vCPUs (AMD EPYC).", "r²SCAN relaxation of the glass in our DFT code, 6 runs (125 atoms): 206 to 721 s each on 16 vCPUs (AMD EPYC, Intel Xeon).", "levels of the glass in our DFT code, once with HSE06 and twice with dielectric-dependent PBE0, 6 runs (125 atoms): 221 to 334 s each on 16 vCPUs (AMD EPYC).", "melt and quench of the film with PET-MAD, 16 runs (152 atoms): 1,236 to 3,386 s each on 4 vCPUs (AMD EPYC, Intel Xeon).", "relaxation of the sheet on the film with PET-MAD and D3, 16 runs (188 atoms): 321 to 999 s each on 4 vCPUs (AMD EPYC, Intel Xeon).", "r²SCAN+rVV10 relaxation of the stack in our DFT code, 16 runs (188 atoms): 51 to 105 s each on 16 vCPUs (AMD EPYC)."]}